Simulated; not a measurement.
{"formula": "BaVF5", "space_group": "P2_12_12_1", "property": "effective masses", "method": {"name": "r²SCAN+U without spin–orbit coupling or phonons, as the bare bands' conductivity masses, averaged over each edge's carriers at 300 K", "program": "The DFT code and BoltzTraP2 26.3.1"}, "notes": ["A carrier's mass is the harmonic mean over directions.", "The distance to the next band is the least at one k-point, among the states within 0.1 eV of the edge.", "The moments are held in their order, which a real crystal may have lost at 300 K. Another order, even of nearly the same energy, can halve or double a heavy mass.", "Values are capped at 50 mₑ. A heavier mass is only rough, and the interpolation's noise can make it far too light.", "These masses can depend strongly on the U, and with the same U two codes differed by a quarter in one of our tests. Real carriers in such a crystal may hop as small polarons, which are left out.", "The remaining notes are on the crystal's structure and ground state.", "In our tests on five chlorides and bromides, the gap in r²SCAN with a U was up to 1.5 eV too narrow. We have tested no fluoride, whose gap may be several eV too narrow.", "r²SCAN+U can choose the wrong magnetic order, or give one to a crystal that really has none."], "caution": "Some of these results are doubtful; see the notes after them.", "values": {"electron_mass_mₑ": 37, "electron_masses_by_direction_mₑ": {"along b": 13, "along a": "over 50", "along c": "over 50"}, "electron_density_of_states_mass_mₑ": 23, "effective_density_of_conduction_states_at_300_K_per_cm3": 2.7e+21, "conduction_bottom_at": "Γ", "distance_to_the_next_conduction_band_of_its_spin_eV": 0.0, "hole_mass_mₑ": "over 50", "hole_masses_by_direction_mₑ": {"along c": "over 50", "along a": "over 50", "along b": "over 50"}, "hole_density_of_states_mass_mₑ": 31, "effective_density_of_valence_states_at_300_K_per_cm3": 4.4e+21, "valence_top_at": "Γ", "distance_to_the_next_valence_band_of_its_spin_eV": 0.0}, "structure": {"cell": {"a": 5.07, "b": 5.622, "c": 14.093}, "sites": [["Ba", "4a", 0.2168, 0.1575, 0.1583], ["V", "4a", 0.198, 0.1459, 0.4141], ["F", "4a", -0.0076, 0.8701, 0.0046], ["F", "4a", 0.048, 0.8916, 0.4839], ["F", "4a", 0.0995, 0.6499, 0.1754], ["F", "4a", 0.1464, 0.0742, 0.8289], ["F", "4a", 0.1737, 0.5935, 0.8414]], "relaxed_in": "r²SCAN+U (U = 1 eV on V)", "starting_structure": "a guess, made by putting other elements into another crystal's structure, and relaxing or resizing it with learned potentials"}, "ground_state": {"method": "r²SCAN+U", "program": "dft", "energy_above_hull_meV_per_atom": 0, "magnetic_order": "antiferromagnetic"}, "notes_on_the_results": {"notes": ["Electrons, whose edge lies at Γ: 12.7 mₑ along b, 620 along a and 1500 along c, with a harmonic mean of 37.0. Their density-of-states mass, with all bands and valleys, is 22.9 mₑ. At the edge's own wavevector, the next band of its spin lies 0.01 eV higher. Among the states within 0.1 eV of the edge, that vertical distance falls to zero.", "Holes, whose edge lies at Γ: 60 mₑ along c, 120 along a and 1200 along b, with a harmonic mean of 120. Their density-of-states mass, with all bands and valleys, is 31.4 mₑ. At the edge's own wavevector, the next band of its spin lies 0.02 eV lower. Among the states within 0.1 eV of the edge, that vertical distance falls to zero.", "The gap of these bands, 1.87 eV, is well under HSE06's, 3.66, but HSE06 can overstate the gaps of such compounds, so either may be the nearer."], "on_the_method": {"known_error": "We have no test on magnets or on bands as narrow as its electrons' and holes', whose masses depend strongly on the functional and the U, and whose real carriers often hop as small polarons."}}, "run_times": {"this_property": ["r²SCAN+U single point with band energies, 5 runs (28 atoms, 100 k-points, spin-polarised): from 53 s (bands at 1 k-point) to 4.2 min (bands at 320 k-points) on 16 vCPUs (AMD EPYC), summing to 10 min.", "BoltzTraP2, band interpolation and Boltzmann transport (28 atoms, 12 bands, 52 irreducible k-points): 4 s on 4 vCPUs (Intel Xeon).", "Together these used 2.7 vCPU-hours."]}}